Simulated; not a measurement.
{"formula": "Cs2RbTl3Br6", "space_group": "C2/m", "property": "band gap", "method": {"name": "HSE06, without phonons or spin–orbit coupling, but for the values that name the coupling", "program": "dft", "known_error": "In our tests on ten halides of Tl or Pb, HSE06 without spin–orbit coupling missed the measured gap by 0.3 eV on average, either way."}, "notes": ["The change that spin–orbit coupling makes to the gap is from HSE06 made self-consistent with it.", "In our tests on five halides of Tl or Pb, HSE06's gap with the coupling was 0.4 to 1.0 eV narrower than the measured one.", "Coordinates of k are in the reciprocal axes of the conventional cell."], "values": {"band_gap_eV": 4.04, "gap_type": "indirect", "valence_top_at": "zone-boundary point k = (0.5, 0.5, −0.5)", "conduction_bottom_at": "zone-boundary point k = (1, 0, −0.5)", "least_direct_gap_eV": 4.14, "least_direct_gap_at": "zone-boundary point k = (1, 0, −0.5)", "band_gap_with_spin_orbit_eV": 3.82, "least_direct_gap_with_spin_orbit_eV": 3.92}, "structure": {"cell": {"a": 21.026, "b": 4.844, "c": 9.681, "beta": 102.41}, "sites": [["Cs", "4i", 0.3337, 0, 0.6738], ["Rb", "2a", 0, 0, 0], ["Tl", "2c", 0, 0, 0.5], ["Tl", "4i", 0.333, 0, 0.17], ["Br", "4i", 0.1605, 0, 0.5903], ["Br", "4i", 0.1656, 0, 0.0597], ["Br", "4i", 0.4931, 0, 0.2509]], "relaxed_in": "r²SCAN+rVV10", "starting_structure": "a calculated one from the Alexandria database"}, "ground_state": {"method": "r²SCAN+rVV10", "program": "dft", "energy_above_hull_meV_per_atom": 42, "band_gap_eV": 3.49, "band_gap_with_spin_orbit_eV": 3.27, "magnetic_order": "none"}, "run_times": {"this_property": ["HSE06 single point with band energies, 2 runs (12 atoms): 6 s (10 k-points, bands at 2 k-points) and 26 s (15 k-points, bands at 7 k-points) on 16 vCPUs.", "HSE06+SOC single point with band energies (12 atoms, 10 k-points, bands at 2 k-points): 2.1 min on 16 vCPUs (Intel Xeon).", "Together these used 42 vCPU-minutes."]}}